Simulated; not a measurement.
{"formula": "PbZnO3", "space_group": "R3c", "property": "relaxed structure and formation energy", "method": {"name": "r²SCAN", "program": "dft", "known_error": "On oxides and halides in our tests, it missed measured formation enthalpies by 0.07 eV per atom and volumes by 1% on average. Its competing phases and elements may have used one too. Put on one zero, their energies agreed within 0.13 meV per atom in nine of ten, but about one magnetic run in fifty ended in another state."}, "notes": ["A learned potential took the relaxation's first steps, and DFT finished it. No distortion of lower symmetry was looked for, except any that an order of spins or orbitals brings, so the crystal may be unstable against one.", "The values with spin–orbit coupling rest on a further run, with no atom moved. All the others leave it out. In our tests on four compounds of Pb, formation energies lay 0.12 eV per atom below measured enthalpies on average without the coupling, and 0.03 below with it.", "The hull is built from a list of measured and predicted phases of these elements, in the same method. Most of those were relaxed by a learned potential and then loosely by DFT, which in a few left the potential's cell as it was.", "Without spin–orbit coupling, which lowers free atoms of Tl, Pb, Bi and Po, the cohesive energy is too high.", "The formation energy is relative to fcc Pb, hcp Zn and O₂ molecules.", "Our list of phases has no other structure of this formula, so none was compared.", "The gap of an oxide of Zn, Cd, In or tetravalent Sn in r²SCAN is often half the real one."], "caution": "Some of these results are doubtful; see the notes after them.", "structure": {"cell": {"a": 5.429, "c": 14.352}, "sites": [["Pb", "6a", 0, 0, 0], ["Zn", "6a", 0, 0, 0.218], ["O", "18b", 0.042, 0.3595, 0.2749]], "relaxed_in": "r²SCAN", "before_relaxation": {"source": "a calculated one from the Materials Project", "space_group": "R3c", "cell": {"a": 5.517, "c": 14.621}, "sites": [["Pb", "6a", 0, 0, 0], ["Zn", "6a", 0, 0, 0.2178], ["O", "18b", 0.041, 0.3592, 0.2734]]}}, "values": {"formation_energy_eV_per_atom": -1.221, "energy_above_hull_meV_per_atom": 12, "cohesive_energy_eV_per_atom": 3.78, "band_gap_eV": 0.22, "gap_is_direct": true, "least_direct_gap_eV": 0.22, "density_g_per_cm3": 8.72, "volume_Å3_per_atom": 12.21, "magnetic_order": "none", "formation_energy_with_spin_orbit_eV_per_atom": -1.171, "band_gap_with_spin_orbit_eV": 0.22, "least_direct_gap_with_spin_orbit_eV": 0.22, "dimensions_of_bonding": 3, "is_polar": true, "nearest_neighbours_Å": {"Zn–O": 2.02, "Pb–O": 2.14}, "neighbours": {"Pb": "6 O (3 at 2.14 and 3 at 2.25 Å) [PbO₆ octahedron, angles 78 to 106°]", "Zn": "6 O (3 at 2.02 and 3 at 2.26 Å) [ZnO₆ octahedron, uneven bonds, angles 77 to 105°]", "O": "2 Zn at 2.02 and 2.26 Å and 2 Pb at 2.14 and 2.25 Å"}, "shortest_distances_of_other_pairs_Å": {"Pb–Zn": 3.13, "Pb–Pb": 3.94, "Zn–Zn": 3.94}, "lowest_mixture_of_other_formulas": [{"formula": "PbO2", "space_group": "P4_2/mnm", "share_of_atoms": 0.6, "formation_energy_eV_per_atom": -0.964, "structure_is_from": "the Materials Project"}, {"formula": "ZnO", "space_group": "P6_3mc", "share_of_atoms": 0.4, "formation_energy_eV_per_atom": -1.636, "structure_is_from": "the Materials Project"}], "energy_above_that_mixture_meV_per_atom": 12}, "notes_on_the_results": {"notes": ["With a gap as narrow as this crystal's, r²SCAN can put the wrong valley lowest, as it does in Ge.", "Through its 6 O, Pb shares a face with 1 Zn, edges with 3 Zn, and corners with 6 Pb (Pb–O–Pb 128°) and 3 Zn. Through its 6 O, Zn shares a face with 1 Pb, edges with 3 Pb, and corners with 3 Pb and 6 Zn (Zn–O–Zn 134°).", "The relaxed crystal is itself among the listed phases, one from the Materials Project, and the Materials Project or the COD lists a sample in its space group.", "No moments survive from a start with parallel spins.", "The band gap is direct, at Γ.", "Spin–orbit coupling changes the gap by at most a third, and on average narrows the direct gaps by under a third of the least one, so the bands are taken not to be inverted by it."]}, "run_times": {"relaxation_and_ground_state": ["r²SCAN single point, 6 runs (10 atoms): from 3 s (100 k-points, light settings) to 15 s (400 k-points) on 4 vCPUs, summing to 50 s.", "r²SCAN relaxation (10 atoms, 162 k-points, 5 steps): 11 s on 4 vCPUs (Intel Xeon 6975P-C).", "r²SCAN single point with band energies, 2 runs (10 atoms, 6×6×6 k-mesh): 7 s (bands at 3 k-points) and 11 s (bands at 111 k-points) on 4 vCPUs.", "r²SCAN+SOC single point with band energies (10 atoms, 100 k-points, bands at 8 k-points): 14 s on 4 vCPUs (Intel Xeon 6975P-C).", "r²SCAN+SOC single point with band energies (10 atoms, 100 k-points, with a search for the band edges over many further k-points): 8 s on 16 vCPUs (AMD EPYC).", "Together these used 8.3 vCPU-minutes."]}}